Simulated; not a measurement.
{"material": "amorphous Si₇₁H₁₉O₁₀ at 2.207 g/cm³", "nominal_atomic_percent": {"H": 19.0, "O": 10.0, "Si": 71.0}, "how_its_cells_were_made": "Learned potentials (NEPs) cooled 6 melts of about 116 atoms (starting temperature 2500 to 3100 K) at 5.4 to 110 K/ps, at the stated density. Of several coolings of each, the amorphous one of lowest energy was annealed by the learned potential PET-MAD. The amorphous ones were 6 from NEP89. VASP, in r²SCAN+rVV10 without spin, then relaxed each glass's atoms at 0 K. Springs hindered gas molecules from forming while it was hot, and O from bonding to C or H. The density is an input. So fast a quench leaves far more dangling bonds than a real film has, and the composition may really crystallise or unmix.", "cells": 6, "density": {"method": "It's an input.", "g_per_cm3": 2.21}, "pressure": {"method": "The static pressure at that density, in r²SCAN+rVV10 by our DFT code.", "known_error": "It was within 1.5 GPa of VASP's in 19 films. It depends on the quench, and isn't a prediction of a deposited film's stress.", "gpa": 1.8}, "thermal_conductivity": {"method": "Calculated by the harmonic theory of Allen and Feldman, in r²SCAN+rVV10 without spin, by our plane-wave PAW DFT code. That relaxed each cell's atoms again at its volume, to 0.003 eV/Å, and found its force constants by perturbation theory, at 500 eV and the k-point (¼, ¼, ¼). They were interpolated to 4×4×4 wavevectors, with the long-ranged forces of the Born charges. Those forces are left out in cells 1, 2 and 5, where the filled and empty levels at that k-point, which may be a defect's, lie within 0.5 eV, and the levels there are smeared by 0.05 eV. A mode's diffusivity sums its couplings to the others by the heat flux, and we gave that sum's delta function a Gaussian's standard deviation of 1.1 to 1.2 meV, which is four spacings of the lower half of the modes. The modes have Bose–Einstein statistics, and the structure is frozen at every temperature. Anharmonicity, the long free paths of sound waves, any electrons' heat and a film's interfaces are left out.", "known_error": "It failed its check, and can read far too low. For 17 films of silicon nitride, silicon and carbon at room temperature, it gave a median 0.7 of the measured value, and 0.4 to 1.0 for eight in ten. It told them apart no better than one constant does. Hydrogenated silicon came out at a third of the measured value, and a bulk diamond-like carbon at under a tenth. Three carbon films read 0.8 to 1.5 at room temperature, and 0.4 to 0.9 at 100 K.", "numerical_tests": "In tests on ten networks' cells, more k-points moved the value at 300 K by 1% or less, and the Born charges' forces by up to 3%. Twice the atoms raised silicon's by 11%. VASP's force constants, with our own sum, agreed within about 1% in one cell.", "cautions": ["Some of these results are doubtful; see the notes after them."], "at_300_k_w_per_m_k": 0.601, "its_standard_error_over_the_cells": 0.007, "by_cell_at_300_k_w_per_m_k": {"1": 0.603, "2": 0.614, "3": 0.588, "4": 0.587, "5": 0.625, "6": 0.588}, "thermal_diffusivity_at_300_k_mm2_per_s": 0.344, "by_temperature_w_per_m_k": {"100 K": 0.368, "150 K": 0.475, "200 K": 0.538, "250 K": 0.577, "300 K": 0.601, "400 K": 0.629, "500 K": 0.643, "600 K": 0.651}, "notes_on_the_results": {"cautions": ["In cells 2, 4 and 5, halving or doubling the Gaussian changes the value at 100 K by 10 to 11%."]}}, "minimum_thermal_conductivity": {"method": "Cahill and Pohl's formula, for comparison, with the speeds of sound from Voigt's averages of VASP's r²SCAN+rVV10 elastic constants. For those a learned potential proposed how the ions follow a strain.", "known_error": "For 17 films, the value at 300 K was a median 0.75 of the measured one, and 0.55 to 1.5 for eight in ten. It told them apart no better than one constant does.", "longitudinal_and_transverse_speeds_km_per_s": [7.12, 4.11], "at_300_k_w_per_m_k": 1.1, "at_high_temperature_w_per_m_k": 1.3}, "thermodynamics": {"method": "Our harmonic sums over the same r²SCAN+rVV10 modes of our DFT code, at constant volume.", "known_error": "They weren't checked against measurements. They leave out anharmonicity, expansion, the glass transition and the configurational entropy.", "heat_capacity_j_per_g_k": {"100 K": 0.306, "150 K": 0.478, "200 K": 0.615, "250 K": 0.717, "300 K": 0.793, "400 K": 0.892, "500 K": 0.952, "600 K": 0.992}, "vibrational_entropy_at_300_k_j_per_k_and_mole_of_atoms": 17.1, "zero_point_energy_mev_per_atom": 93.8}, "vibrations": {"method": "Our sums over the same harmonic r²SCAN+rVV10 modes and Allen–Feldman diffusivities of our DFT code, with the cells pooled. A participation ratio is 1 where all atoms share a mode's energy equally.", "known_error": "They weren't checked against measurements. In four cells of various glasses, VASP's wavenumbers agreed within about 5 cm⁻¹ (root mean square). So small a cell describes the lowest band poorly, and overstates a localised mode's participation ratio.", "columns": ["per cent of the modes", "their mean diffusivity in mm²/s", "per cent of the conductivity at 300 K", "their mean participation ratio at Γ", "per cent of the infrared intensity at Γ, by the Born charges of cells 3, 4 and 6"], "by_wavenumber_per_cm": {"0 to 100": [5.0, 1.026, 21.5, 0.38, 0.3], "100 to 200": [21.0, 0.512, 43.4, 0.45, 1.6], "200 to 300": [10.5, 0.376, 14.8, 0.35, 1.8], "300 to 400": [13.2, 0.268, 11.8, 0.37, 5.1], "400 to 500": [18.9, 0.122, 6.7, 0.29, 5.4], "500 to 600": [9.8, 0.047, 1.2, 0.13, 7.3], "600 to 700": [6.4, 0.037, 0.5, 0.06, 16.8], "700 to 800": [3.4, 0.018, 0.1, 0.05, 7.2], "800 to 900": [1.6, 0.007, 0.0, 0.04, 5.1], "900 to 1000": [1.8, 0.01, 0.0, 0.03, 11.1], "1000 to 1100": [1.4, 0.014, 0.0, 0.04, 17.1], "1100 to 1200": [0.7, 0.005, 0.0, 0.03, 2.7], "1900 to 2000": [0.1, 0.001, 0.0, 0.01, 1.7], "2000 to 2100": [0.5, 0.001, 0.0, 0.01, 2.2], "2100 to 2200": [3.5, 0.003, 0.0, 0.01, 7.9], "2200 to 2300": [2.0, 0.001, 0.0, 0.01, 1.7], "2300 to 2400": [0.1, 0.0, 0.0, 0.01, 0.2]}}, "dielectric_response": {"method": "Perturbation theory in r²SCAN+rVV10 by our DFT code, on a shifted 2×2×2 mesh, with the ions' part from the harmonic modes at Γ. One soft mode can dominate that part in a cell, so these are medians over cells 3, 4 and 6.", "known_error": "These weren't checked against measurements, and defect levels in a quenched cell's gap can inflate them. In 16 cells the electronic constant was a median 7% above that of a method in VASP, and the static one 11%.", "electronic_dielectric_constant": 11.8, "static_dielectric_constant": 13.6, "mean_born_charges_e": {"H": -0.57, "O": -2.44, "Si": 0.5}}, "run_times": ["r²SCAN+rVV10 relaxation, perturbation theory and Allen–Feldman sums in our DFT code, 3 runs (114 to 117 atoms): 1,641 to 1,900 s each on 16 vCPUs (AMD EPYC).", "r²SCAN+rVV10 relaxation, perturbation theory with a field and Allen–Feldman sums in our DFT code, 3 runs (114 to 117 atoms): 1,775 to 2,070 s each on 16 vCPUs (AMD EPYC)."]}